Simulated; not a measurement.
{"formula": "La7OsBr12", "space_group": "R-3", "property": "effective masses", "method": {"name": "r²SCAN+rVV10 without spin–orbit coupling or phonons, as the bare bands' conductivity masses, averaged over each edge's carriers at 300 K", "program": "The DFT code and BoltzTraP2 26.3.1", "known_error": "We have no test on magnets, whose masses depend strongly on the functional."}, "notes": ["A carrier's mass is the harmonic mean over directions.", "The distance to the next band is the least at one k-point, among the states within 0.1 eV of the edge.", "The masses are averaged over magnetic domains.", "A density-of-states mass is that of one band with both spins which would hold as many carriers.", "Spin–orbit coupling on its heavy atoms can change the masses markedly.", "The moments are held in their order, which a real crystal may have lost at 300 K. Another order, even of nearly the same energy, can halve or double a heavy mass.", "Coordinates of k are in the reciprocal axes of the conventional cell.", "The remaining notes are on the crystal's structure and ground state.", "r²SCAN+rVV10 can choose the wrong magnetic order, or give one to a crystal that really has none."], "caution": "Some of these results are doubtful; see the notes after them.", "values": {"electron_mass_mₑ": 0.66, "electron_masses_by_direction_mₑ": {"in the ab plane": 5.9, "along c": 0.24}, "electron_density_of_states_mass_mₑ": 1.2, "effective_density_of_conduction_states_at_300_K_per_cm3": 3.4e+19, "conduction_bottom_at": "zone-boundary point k = (0.5, 0.5, 0)", "distance_to_the_next_conduction_band_of_its_spin_eV": 0.19, "distance_to_the_conduction_bottom_of_the_other_spin_eV": 0.17, "hole_mass_mₑ": 1.6, "hole_masses_by_direction_mₑ": {"in the ab plane": 5.4, "along c": 0.67}, "hole_density_of_states_mass_mₑ": 3.8, "effective_density_of_valence_states_at_300_K_per_cm3": 1.8e+20, "valence_top_at": "Γ", "distance_to_the_next_valence_band_of_its_spin_eV": 0.03, "distance_to_the_valence_top_of_the_other_spin_eV": 0.01}, "structure": {"cell": {"a": 15.41, "c": 10.306}, "sites": [["La", "3a", 0, 0, 0], ["La", "18f", 0.0427, 0.1656, 0.3406], ["Os", "3b", 0, 0, 0.5], ["Br", "18f", 0.0247, 0.5873, 0.1624], ["Br", "18f", 0.0488, 0.1862, 0.8467]], "relaxed_in": "r²SCAN+rVV10", "starting_structure": "a calculated one from the Alexandria database"}, "ground_state": {"method": "r²SCAN+rVV10", "program": "dft", "energy_above_hull_meV_per_atom": 25, "magnetic_order": "ferromagnetic", "kind_of_order_is_decided_in_this_method": false}, "notes_on_the_results": {"notes": ["The gap of these bands, 0.22 eV, is well under HSE06's, 0.39, so a light band's mass is probably too light.", "The remaining notes are on the crystal's structure and ground state.", "The magnetic order is undecided, since the orders that were compared may have ended in different structures or states.", "A distortion to a lower symmetry strains the crystal by up to 1.1% and shifts atoms by up to 0.08 Å, which is averaged out in the structure that is given.", "In r²SCAN+rVV10, a gap as narrow as this crystal's is often half the real one, or less."]}, "run_times": {"this_property": ["r²SCAN+rVV10 single point with band energies, 6 runs (20 atoms, 4×4×4 k-mesh, spin-polarised): from 71 s (bands at 2 k-points) to 4.8 min (bands at 320 k-points) on 16 vCPUs (Intel Xeon), summing to 18 min.", "BoltzTraP2, band interpolation and Boltzmann transport (20 atoms, 13 bands, 570 irreducible k-points): 6 s on 4 vCPUs (Intel Xeon).", "Together these used 4.8 vCPU-hours."]}}